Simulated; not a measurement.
{"formula": "Ca2Bi2O7", "space_group": "Imma", "property": "vacancy", "of": {"defect": "Ca vacancy", "charge": 0}, "method": {"name": "r²SCAN supercell, relaxed in a fixed cell", "program": "dft", "known_error": "In 25 pure metals the vacancy's energy was 0.3 eV from the measured one on average and up to 1.1 eV off, and five vacancies other than O's in compounds with a gap were 0.2 to 1.1 eV too low; no alloy or metallic compound was checked, and of magnetic compounds only two oxides, whose O vacancies were 0.3 and 0.9 eV too high."}, "notes": ["Only the neutral defect was calculated, though in a crystal with a gap a charged one may cost less.", "An element's sites are numbered in the order in which the structure lists them.", "The values leave out spin–orbit coupling."], "caution": "Some of these results are doubtful; see the notes after them.", "values": {"formation_energy_with_its_atom_put_in_its_element_eV": null, "element_as": null, "change_of_net_moment_muB": null}, "structure": {"cell": {"a": 7.655, "b": 10.629, "c": 7.642}, "sites": [["Ca", "4a", 0, 0, 0], ["Ca", "4c", 0.25, 0.25, 0.25], ["Bi", "4b", 0, 0, 0.5], ["Bi", "4d", 0.25, 0.25, 0.75], ["O", "4e", 0, 0.25, 0.8531], ["O", "8h", 0, 0.0971, 0.2641], ["O", "16j", 0.2177, 0.1182, 0.5525]], "relaxed_in": "r²SCAN", "starting_structure": "a guess, made by putting other elements into another crystal's structure, and relaxing or resizing it with learned potentials"}, "ground_state": {"method": "r²SCAN", "program": "dft", "energy_above_hull_meV_per_atom": 0, "magnetic_order": "none"}, "notes_on_the_results": {"notes": ["Another defect let the crystal relax to a form that is 4 meV per atom lower, so the crystal is unstable at 0 K.", "Its energy isn't settled. One Ca lies 7.6 Å away, about as far as the supercell reaches, yet its bond to one O, which is 5.5 Å from the defect, goes from 2.71 to 3.14 Å. So the distortion may be that of the defect and its copies together, and a lone one's may differ. In a supercell of 88 atoms that repeats every 10.8 Å, the calculation gave 9.71 eV for the vacancy on Ca2, against fcc Ca (space group Fm-3m). That is after 0.84 eV was taken off, by an estimate, for electrons or holes that crowd the bands. The vacancy is set against the supercell relaxed without it, which lies 0.05 eV under the undistorted crystal. A lone vacancy's energy in this crystal may be very different, so nothing here counts as a value. A learned potential (PET-OMat) finds the crystal itself ready to distort, as DFT does, so DFT started from the undistorted crystal. There was no general search for other minima, and one may be lower. Eight further starting structures for DFT had a new bond between two of the vacancy's anions. One of those gave the lowest form. Its lead over the other forms may include the crystal's own gain.", "The remaining notes are on the crystal's structure and ground state.", "At its size, the gap in r²SCAN is typically 20 to 40% too narrow, by our tests, and can be under half the real one."]}, "run_times": {"this_property": ["The learned potential PET-OMat, relaxations of a supercell with a vacancy (87 atoms, 2 defect positions): 97 s on 16 vCPUs (AMD EPYC).", "r²SCAN relaxation in a fixed cell, 14 runs (9 k-points): from 42 s (87 atoms, 8 steps) to 3.4 min (87 atoms, spin-polarised, 9 steps) on 16 vCPUs (AMD EPYC), summing to 24 min.", "r²SCAN single point, 26 runs: from 39 s to 1.8 min (both of those: 87 atoms, 9 k-points, spin-polarised) on 16 vCPUs, summing to 28 min.", "r²SCAN single point, 2 runs (22 atoms): 12 s (36 k-points) and 16 s (4×4×4 k-mesh) on 4 vCPUs (AMD EPYC).", "Together these used 15 vCPU-hours.", "Its runs, timed or not, include those on the perfect crystal, but not any shared ones behind its element's energy."]}}